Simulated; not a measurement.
{"formula": "LaVO4", "space_group": "P2_1/c", "property": "the optical frequencies, with the atoms that move in each", "method": {"name": "lattice dynamics at Γ, starting from the crystal as relaxed in r²SCAN+D3", "program": "our DFT code", "run_in": "r²SCAN+D3", "as_run": ["Our DFT code calculated the vibrations at Γ by perturbation theory in r²SCAN+D3, for the relaxed crystal."], "in_general": "The harmonic frequencies at the zone centre of the primitive cell are calculated in the ground state's own method and magnetic order, for a metal or an insulator. They leave out the longitudinal shift, anharmonicity and the rest of the zone, so they can't show that a crystal is stable. Against 15 or more crystals' measurements, r²SCAN's and HSE06's highest frequency was typically 2 or 3% off, more if soft. Our DFT code gives the force constants, or VASP the forces on displaced atoms, from which our own scripts take them. The scripts impose the crystal's symmetry and the acoustic sum rule, and find the modes."}, "notes": ["Our DFT code calculated the vibrations at Γ by perturbation theory in r²SCAN+D3, for the relaxed crystal."], "structure": {"cell": {"a": 6.704, "b": 7.264, "c": 8.372, "beta": 125.81}, "sites": [["La", "4e", 0.1734, 0.157, 0.2773], ["V", "4e", 0.3148, 0.6656, 0.1991], ["O", "4e", 0.1112, 0.6555, 0.614], ["O", "4e", 0.1834, 0.0014, 0.7554], ["O", "4e", 0.3415, 0.6067, 0.0168], ["O", "4e", 0.389, 0.2213, 0.1181]], "relaxed_in": "r²SCAN+D3", "starting_structure": "a measured one from the Crystallography Open Database"}, "values": {"lowest_optical_vibration_at_Γ_in_cm⁻¹": 67, "highest_vibration_at_Γ_without_the_longitudinal_shift_in_cm⁻¹": 901}, "notes_on_the_results": {"notes": ["Optical vibrations at Γ in cm⁻¹, each with the element that has the largest share of its kinetic energy: 67 (71% La), 73 (76% La), 80 (75% La), 91 (71% La), 95 (62% La), 100 (55% O), 106 (83% La), 107 (79% La), 120 (78% La), 124 (65% O), 129 (74% La), 131 (64% O), 137 (66% O), 148 (56% O), 158 (71% O), 159 (91% O), 159 (55% O), 160 (46% O), 169 (36% O), 172 (48% La), 174 (40% V), 191 (48% O), 193 (76% O), 200 (82% O), 207 (53% O), 224 (86% O), 231 (83% O), 232 (77% O), 233 (76% O), 244 (72% O), 255 (80% O), 257 (97% O), 259 (93% O), 292 (89% O), 299 (92% O), 305 (80% O), 310 (94% O), 330 (84% O), 333 (94% O), 351 (96% O), 362 (88% O), 371 (95% O), 373 (95% O), 390 (95% O), 395 (89% O), 398 (87% O), 404 (90% O), 428 (79% O), 432 (93% O), 436 (72% O), 441 (77% O), 443 (95% O), 483 (81% O), 782 (65% O), 786 (67% O), 787 (64% O), 804 (66% O), 808 (64% O), 809 (68% O), 828 (70% O), 835 (71% O), 849 (69% O), 854 (77% O), 858 (68% O), 873 (98% O), 873 (85% O), 886 (98% O), 889 (85% O), 901 (80% O). In a polar crystal these are the transverse frequencies.", "Each element's frequency in cm⁻¹, if one of its atoms moved in every primitive cell, all in step, with the other atoms held, as a root mean square over sites and directions: La 131, V 519 and O 495. The root mean square of all the frequencies at Γ, with the three acoustic ones as zero, is 459 cm⁻¹."]}, "run_times": {"this_calculation": ["Our DFT code, r²SCAN+D3 DFPT Γ-point phonons with their ground state (24 atoms, 36 k-points): 65 s on 16 vCPUs (AMD EPYC)."]}}